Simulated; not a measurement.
{"formula": "MnSb2S4", "space_group": "C2/m", "property": "magnetic ordering temperature, exchange couplings and magnons", "method": {"name": "r²SCAN+rVV10 fit to collinear orders' energies, with a classical Monte Carlo", "program": "The DFT code and UppASD 6.0.2", "known_error": "On insulators in our tests, it came within a quarter of the measured ordering temperature for 8 of 17, and was mostly too high."}, "notes": ["These values belong to the calculated collinear order, which may well not be the real one, and another order would have others.", "The couplings are from the energies of collinear orders, with the relaxed crystal held. 14 runs were made, in cells of up to 28 atoms. The k-meshes have 30 to 60 points.", "The Curie–Weiss temperature is much rougher than an ordering temperature, and can have the wrong sign where couplings compete.", "With the same couplings, quantum spins S would have mean-field and Curie–Weiss temperatures (S + 1)/S times as large as these classical ones.", "For Cr, Mn, Fe and Ni, r²SCAN's couplings are about 1.2 to 2.2 times too strong (judging by Alaei et al., arXiv:2504.15764). Classical spins order too low, which partly hides that in the temperature.", "The values leave out spin–orbit coupling.", "The remaining notes are on the crystal's structure and ground state.", "A crystal with this formula and space group has been made, but this one began from another, predicted structure, and needn't have the same arrangement of atoms.", "A non-collinear magnetic order, of which none was calculated, may be lower.", "Without a U, the gap in r²SCAN+rVV10 of a compound with moments on an open d shell can be several times too narrow.", "r²SCAN+rVV10 can choose the wrong magnetic order, or give one to a crystal that really has none."], "caution": "Some of these results are doubtful; see the notes after them.", "values": {"neel_temperature_K": null}, "structure": {"cell": {"a": 12.422, "b": 3.788, "c": 7.92, "beta": 108.21}, "sites": [["Mn", "2a", 0, 0, 0], ["Sb", "4i", 0.2446, 0, 0.7578], ["S", "4i", 0.136, 0, 0.3152], ["S", "4i", 0.3776, 0, 0.0659]], "relaxed_in": "r²SCAN+rVV10", "starting_structure": "a guess, made by putting other elements into another crystal's structure, and relaxing or resizing it with learned potentials"}, "ground_state": {"method": "r²SCAN+rVV10", "program": "dft", "energy_above_hull_meV_per_atom": 13, "magnetic_order": "antiferromagnetic"}, "notes_on_the_results": {"notes": ["The fit is too poor for any of the figures below to be given as a value. Such a misfit comes from couplings of more than two spins, from orbitals that are filled differently in different orders, or from longer couplings than could be fitted.", "They are fitted to E = −Σ J e·e over pairs of unit vectors, so a positive J favours parallel spins. There are 4 couplings, out to 7.9 Å, which take in those of longer bonds. Of the couplings, 2 are too small to tell from none, and taken as none. The fit misses the energies by 3.7 meV per spin, where those energies span 19 meV per spin. The spins are Mn 5.0 μB, by the orders' net moments.", "The chief couplings in meV, each with the first atom's number of such neighbours and how their spins lie: Mn–Mn −4.70 (2 at 3.79 Å, opposed), −2.67 (4 at 6.49 Å, half opposed).", "All of one atom's couplings add up to: Mn +9.39 meV. In such a sum each counts as positive where it favours this order. In the model, parallel spins lie 15 meV per spin above this order, with the structure held.", "Cooled in UppASD, the model ends in a spiral or canted state, 0.76 meV per spin below this order. That gain is 13.9% of the cooled state's energy. In that state the Mn–Mn pairs at 6.49 Å that are parallel in this order have a mean cosine of −0.31, and the Mn–Mn pairs at 6.49 Å that are opposed in this order have a mean cosine of −0.25. The gain is under twice what the fit misses its own energies by, so it doesn't show which state is really lower.", "In a classical Monte Carlo (UppASD) the cooled state orders at 11 K, against 42 K in mean field. That state isn't the collinear order that was calculated. In one direction its order has next to no stiffness, since its layers or chains are hardly coupled or since couplings cancel, and a lone layer or chain of such spins never quite orders. So the Monte Carlo's figure is only an estimate: the temperature at which the order spreads across the finite sample that was simulated, or across one of its layers. Whether and where the real crystal orders would depend on its anisotropy and on quantum fluctuations, which are left out. The Curie–Weiss temperature is −78 K for these classical spins.", "The remaining notes are on the crystal's structure and ground state.", "Another structure of this formula, a measured one (COD 9011491) in space group Pnma, lies 11 meV per atom below the crystal."]}, "run_times": {"this_property": ["r²SCAN+rVV10 single point, 14 runs (spin-polarised): from 7 s (14 atoms, 54 k-points) to 24 s (28 atoms, 32 k-points) on 16 vCPUs (AMD EPYC), summing to 3.0 min.", "UppASD, classical Heisenberg Monte Carlo temperature scan with the model's ground state (2 spins and 6 couplings per cell, supercells of some thousands of spins): 51 s on 16 vCPUs (AMD EPYC).", "Together these used 62 vCPU-minutes."]}}